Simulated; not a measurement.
{"formula": "InSe", "space_group": "P6_3/mmc", "property": "phonon spectrum", "method": {"name": "harmonic phonons by finite displacements in r²SCAN+rVV10", "program": "The DFT code for the forces and phonopy 4.13 for the interpolation, with our own scripts for the force constants and sums", "known_error": "In our tests of r²SCAN on insulators without moments, the highest optical frequency at Γ, without any longitudinal shift, was typically 1.3% from the measured one (91 crystals) and the entropy at 298 K 1.2% (62), with nine in ten within about 6 and 4%, but one soft polar mode was 30% too low."}, "notes": ["The force constants are from frozen waves at 8 distinct wavevectors, on a superlattice that is at least 13 Å across.", "The LO–TO splitting is from Born charges and ε∞ found by perturbation theory with r²SCAN.", "The sums over the modes are given whether or not the crystal survives to each temperature, and leave out anharmonicity and thermal expansion.", "An instability between the calculated wavevectors could be missed, as could a weak one to a uniform strain.", "The Debye temperature is that of a Debye spectrum with the same mean frequency, and can lie far from the usual one, which rests on the sound waves.", "The dispersion's lines are in the reciprocal axes of the conventional cell, and run from Γ up to the wave that doubles the primitive cell. A point with * is interpolated, which is least sure for the lowest branches, and can make a real mode imaginary. At ζ = 0 the longitudinal modes have their shift for that direction."], "caution": "The crystal's structure or ground state is in some doubt; see the notes after the results.", "structure": {"cell": {"a": 4.017, "c": 16.931}, "sites": [["In", "4f", "1/3", "2/3", 0.1677], ["Se", "4f", "1/3", "2/3", 0.5928]], "relaxed_in": "r²SCAN+rVV10", "starting_structure": "a calculated one from the Materials Project"}, "values": {"has_imaginary_modes": false, "highest_frequency_cm-1": 229, "optical_frequencies_at_gamma_cm-1": [17, 17, 34, 38, 38, 40, 40, 107, 114, 173, 173, 173, 173, 176, 176, 177, 177, 191, 202, 228, 228], "frequencies_at_zone_boundary_cm-1": {"A": [12, 12, 12, 12, 23, 23, 39, 39, 39, 39, 111, 111, 173, 173, 173, 173, 177, 177, 177, 177, 201, 201, 228, 228], "M": [47, 47, 49, 50, 58, 63, 63, 64, 93, 96, 129, 132, 175, 177, 179, 181, 188, 190, 192, 192, 193, 196, 228, 229], "L": [48, 48, 48, 48, 61, 61, 64, 64, 95, 95, 130, 130, 175, 175, 180, 180, 189, 189, 192, 192, 195, 195, 228, 228]}, "dispersion_cm-1": {"(ζ, 0, 0)": {"ζ = 0": [0, 0, 0, 17, 17, 34, 37, 37, 41, 41, 107, 114, 173, 173, 173, 173, 176, 177, 177, 191, 201, 212, 228, 228], "ζ = 1/8*": [13, 26, 30, 33, 39, 42, 46, 48, 56, 58, 106, 112, 173, 173, 174, 174, 178, 178, 189, 191, 201, 212, 226, 226], "ζ = 1/4*": [34, 37, 42, 44, 58, 59, 59, 64, 78, 82, 111, 113, 170, 172, 175, 176, 179, 180, 197, 199, 203, 206, 224, 225], "ζ = 3/8*": [43, 47, 48, 49, 60, 63, 64, 66, 89, 93, 122, 126, 175, 177, 177, 179, 180, 181, 196, 197, 199, 200, 226, 228], "ζ = 1/2": [47, 47, 49, 50, 58, 63, 63, 64, 93, 96, 129, 132, 175, 177, 179, 181, 188, 190, 192, 192, 193, 196, 228, 229]}, "(ζ, ζ, 0)": {"ζ = 0": [0, 0, 0, 17, 17, 34, 37, 37, 41, 41, 107, 114, 173, 173, 173, 173, 176, 177, 177, 191, 201, 212, 228, 228], "ζ = 1/6": [38, 39, 52, 54, 58, 64, 66, 67, 80, 85, 113, 114, 170, 171, 176, 178, 180, 182, 197, 201, 202, 205, 224, 224], "ζ = 1/4*": [43, 48, 52, 58, 69, 71, 79, 80, 90, 93, 121, 125, 175, 177, 181, 184, 185, 188, 194, 194, 196, 196, 224, 225], "ζ = 1/3": [48, 48, 50, 50, 79, 80, 90, 90, 91, 91, 126, 126, 180, 180, 185, 185, 188, 188, 189, 192, 193, 195, 224, 224], "ζ = 1/2": [47, 47, 49, 50, 58, 63, 63, 64, 93, 96, 129, 132, 175, 177, 179, 181, 188, 190, 192, 192, 193, 196, 228, 229]}, "(0, 0, ζ)": {"ζ = 0": [0, 0, 0, 17, 17, 34, 37, 37, 41, 41, 107, 114, 173, 173, 173, 173, 176, 176, 177, 177, 200, 201, 228, 228], "ζ = 1/8*": [3, 3, 6, 17, 17, 33, 38, 38, 40, 40, 107, 114, 173, 173, 173, 173, 176, 176, 177, 177, 200, 201, 228, 228], "ζ = 1/4*": [6, 6, 12, 16, 16, 31, 38, 38, 40, 40, 108, 113, 173, 173, 173, 173, 177, 177, 177, 177, 200, 201, 228, 228], "ζ = 3/8*": [9, 9, 14, 14, 18, 27, 39, 39, 40, 40, 109, 112, 173, 173, 173, 173, 177, 177, 177, 177, 200, 201, 228, 228], "ζ = 1/2": [12, 12, 12, 12, 23, 23, 39, 39, 39, 39, 111, 111, 173, 173, 173, 173, 177, 177, 177, 177, 201, 201, 228, 228]}}, "density_of_states": {"bin_width_cm-1": 20, "percent_of_modes": [1, 4, 17, 13, 7, 4, 5, 0, 15, 22, 4, 8]}, "mean_frequency_cm-1": 131, "mean_frequency_by_element_cm-1": {"In": 119, "Se": 144}, "debye_temperature_of_the_mean_frequency_K": 252, "widest_gap_cm-1": 38, "branch_groups": [{"branches": 10, "range_cm-1": [0, 96], "kinetic_energy_percent": {"In": 64, "Se": 36}}, {"branches": 2, "range_cm-1": [106, 132], "kinetic_energy_percent": {"Se": 63, "In": 37}}, {"branches": 10, "range_cm-1": [170, 212], "kinetic_energy_percent": {"Se": 64, "In": 36}}, {"branches": 2, "range_cm-1": [223, 229], "kinetic_energy_percent": {"In": 62, "Se": 38}}], "zero_point_energy_meV_per_atom": 24.4, "vibrational_free_energy_meV_per_atom": {"50 K": 23, "100 K": 17, "200 K": -9, "298 K": -46, "600 K": -204, "1000 K": -473}, "vibrational_entropy_J_per_K_mol_atoms": {"50 K": 7.2, "100 K": 17.2, "200 K": 31.6, "298 K": 41.0, "600 K": 58.0, "1000 K": 70.7}, "isochoric_heat_capacity_J_per_K_mol_atoms": {"50 K": 10.5, "100 K": 18.2, "200 K": 22.8, "298 K": 23.9, "600 K": 24.7, "1000 K": 24.9}, "isochoric_specific_heat_at_298_K_J_per_g_K": 0.247, "mean_on_site_force_constant_N_per_m": {"In": 127, "Se": 113}, "rms_displacement_along_one_axis_at_298_K_Å": {"In": 0.125, "Se": 0.12}, "rms_displacement_along_one_axis_at_0_K_Å": {"In": 0.043, "Se": 0.045}, "rms_displacement_by_axis_at_298_K_Å": {"In": {"c": 0.141, "perpendicular to c": 0.116}, "Se": {"c": 0.135, "perpendicular to c": 0.111}}}, "measured": ["Measured on InSe (hexagonal): Debye temperature 190 K.", "Measured: heat capacity 49.42 J/(mol K) (298.15 K, adiabatic calorimetry).", "Measured: heat capacity 49.42 J/(mol K), or 24.71 J/(K·mol of atoms) (298.15 K, adiabatic calorimetry).", "Measured: highest zone-centre phonon 227 cm⁻¹ (micro-Raman at room temperature).", "Measured: standard entropy 82.2 J/(mol K) (298.15 K, adiabatic calorimetry)."], "ground_state": {"method": "r²SCAN+rVV10", "program": "dft", "energy_above_hull_meV_per_atom": 0, "magnetic_order": "none"}, "notes_on_the_results": {"notes": ["The optical frequencies at Γ are without the shift of the longitudinal modes, which takes none above the highest.", "The zone's boundary is listed only where a wave doubles the cell. The softest mode there has 60% of its kinetic energy on In and 40% on Se, and moves the atoms mostly perpendicular to c.", "The remaining notes are on the crystal's structure and ground state.", "At its size, the gap in r²SCAN+rVV10 is typically 20 to 40% too narrow, by our tests, and can be under half the real one."]}, "run_times": {"this_property": ["r²SCAN+rVV10 single point (8 atoms, 432 k-points): 23 s on 4 vCPUs (AMD EPYC).", "r²SCAN+rVV10 single point, 23 runs: from 23 s (8 atoms, 432 k-points) to 3.6 min (48 atoms, 72 k-points) on 16 vCPUs (AMD EPYC), summing to 35 min.", "r²SCAN DFPT permittivity and Born charges with their ground state (8 atoms, 128 k-points, further k-points of its own for the field's response): 72 s on 4 vCPUs (Intel Xeon 6975P-C).", "phonopy, phonon spectrum and thermal properties from given force constants (8 atoms): 2 s on 4 vCPUs (AMD EPYC).", "phonopy, phonon density of states from given force constants (8 atoms): 2 s on 4 vCPUs (AMD EPYC).", "phonopy, phonon dispersion from given force constants (8 atoms): 2 s on 4 vCPUs (AMD EPYC).", "Together these used 9.4 vCPU-hours."]}}